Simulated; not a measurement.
{"formula": "Ba3Sr9Al4O16F4", "space_group": "P422", "property": "lattice thermal conductivity", "of": {"temperature_K": 600}, "method": {"name": "the phonons' Boltzmann equation with three-phonon, four-phonon and isotope scattering, and wave-like tunnelling between branches, on forces from r²SCAN", "program": "The DFT code, phono3py 4.13 and FourPhonon 1.3, with our own scripts for the force constants", "known_error": "In our test of r²SCAN near 300 K on 7 crystals with such strongly damped phonons, it was typically a factor of 1.4 from the measured value, and mostly too low."}, "notes": ["Ba and Sr are ordered here on sites with like surroundings, over which a real sample may mix them at random. The conductivity is the ordered model's. Scattering by disorder is left out, so the disordered alloy's may be several times lower, above all where it mixes unlike masses.", "The conductivity is a mean over directions, for the perfect lattice as it is at 0 K, whether or not that survives to this temperature.", "The force constants were fitted to the forces in 40 randomly displaced supercells, with Born charges found by perturbation theory with r²SCAN.", "The strongest bonds set the cubic forces' share, which says little of a loosely held atom.", "The carriers' medians are weighted by the heat that each mode carries, and that of the free path needn't be the product of the other two. These medians follow whichever modes still carry the heat, so more scattering can raise them.", "Branches are counted from the lowest at each wavevector.", "The phonons' mesh has 147 wavevectors, and a listed mode's share of the heat is that of all its equivalent wavevectors together. The modes nearest Γ also stand for the longer waves that the mesh misses, so their shares, and those of the lowest frequencies, depend on the mesh. The four-phonon rates are sampled at random, so the lifetime and share of a mode that is scattered mostly that way can be far off.", "Tunnelling between branches is in the conductivity, and is left out of the shares of the heat and of the medians.", "An element's sites are numbered in the order in which the structure lists them.", "Wavevectors q are in the reciprocal axes of the conventional cell.", "The remaining notes are on the crystal's structure and ground state.", "The gap in r²SCAN is typically 20 to 30% too narrow, by our tests."], "caution": "Some of these results are doubtful; see the notes after them.", "structure": {"cell": {"a": 6.868, "c": 11.187}, "sites": [["Ba", "1a", 0, 0, 0], ["Ba", "1b", 0, 0, 0.5], ["Ba", "1c", 0.5, 0.5, 0], ["Sr", "1d", 0.5, 0.5, 0.5], ["Sr", "8p", 0.1694, 0.3322, 0.2512], ["Al", "2e", 0.5, 0, 0], ["Al", "2f", 0.5, 0, 0.5], ["O", "8p", 0.1396, 0.3616, 0.8963], ["O", "8p", 0.1429, 0.3633, 0.6024], ["F", "2g", 0, 0, 0.2515], ["F", "2h", 0.5, 0.5, 0.2567]], "relaxed_in": "r²SCAN", "starting_structure": "a calculated one from the Materials Project"}, "values": {"conductivity_W_per_m_K": 1.3, "conductivity_by_axis_W_per_m_K": {"a": 1.3, "b": 1.3, "c": 1.2}, "isotopically_pure_conductivity_W_per_m_K": 1.3, "conductivity_in_100_nm_grains_W_per_m_K": 1.2, "conductivity_by_axis_within_one_100_nm_grain_W_per_m_K": {"a": 1.2, "b": 1.2, "c": 1.1}, "frequency_below_which_heat_is_carried_in_100_nm_grains_cm-1": {"50%": 76, "90%": 411}, "percent_of_heat_by_the_lowest_three_branches_in_100_nm_grains": 49, "lattice_thermal_diffusivity_mm2_per_s": 0.47, "isochoric_heat_capacity_MJ_per_m3_K": 2.67, "heat_carriers": {"median_free_path_nm": 4.3, "median_speed_km_per_s": 2.8, "median_lifetime_ps": 1.2, "percent_of_heat_capacity_that_carries_half_the_heat": 0.68}, "frequency_below_which_heat_is_carried_cm-1": {"50%": 57, "90%": 401}, "percent_of_heat_by_frequency_cm-1": {"0 to 50": 42, "50 to 100": 18, "100 to 150": 8, "150 to 200": 5, "200 to 250": 4, "250 to 300": 3, "300 to 350": 5, "350 to 400": 5, "400 to 450": 3, "450 to 500": 3, "over 500": 4}, "percent_of_heat_by_branch": {"1": 22, "2": 20, "3": 12, "4": 1, "5": 2, "6": 1, "7 to 108": 43}, "modes_that_carry_the_most_heat": [{"branch": 1, "at": "q = (1/7, 0, 0)", "equivalent_wavevectors": 4, "frequency_cm-1": 23, "speed_km_per_s": 3.2, "lifetime_ps": 14, "percent_of_heat": 6.5}, {"branch": 3, "at": "q = (1/7, 0, 0)", "equivalent_wavevectors": 4, "frequency_cm-1": 38, "speed_km_per_s": 5.4, "lifetime_ps": 4.9, "percent_of_heat": 6.5}, {"branch": 2, "at": "q = (1/7, 0, 0)", "equivalent_wavevectors": 4, "frequency_cm-1": 25, "speed_km_per_s": 3.5, "lifetime_ps": 8.2, "percent_of_heat": 4.6}, {"branch": 1, "at": "q = (1/7, 0, 1/3)", "equivalent_wavevectors": 8, "frequency_cm-1": 40, "speed_km_per_s": 3.0, "lifetime_ps": 4.4, "percent_of_heat": 4.5}, {"branch": 2, "at": "q = (1/7, 0, 1/3)", "equivalent_wavevectors": 8, "frequency_cm-1": 41, "speed_km_per_s": 3.1, "lifetime_ps": 3.9, "percent_of_heat": 4.3}, {"branch": 3, "at": "q = (1/7, 1/7, 0)", "equivalent_wavevectors": 4, "frequency_cm-1": 54, "speed_km_per_s": 5.2, "lifetime_ps": 3.1, "percent_of_heat": 3.5}, {"branch": 2, "at": "q = (1/7, 1/7, 1/3)", "equivalent_wavevectors": 8, "frequency_cm-1": 46, "speed_km_per_s": 2.9, "lifetime_ps": 3.5, "percent_of_heat": 2.7}, {"branch": 2, "at": "q = (1/7, 1/7, 0)", "equivalent_wavevectors": 4, "frequency_cm-1": 35, "speed_km_per_s": 3.4, "lifetime_ps": 4.2, "percent_of_heat": 2.0}], "heat_capacity_weighted_anharmonic_linewidth_percent_of_frequency": 7.1, "that_linewidth_without_four_phonon_scattering_percent": 4.6, "cubic_forces_at_classical_thermal_displacements_percent_of_harmonic": 21, "four_phonon_percent_of_heat_carrying_phonons_scattering": 21, "tunnelling_percent_of_conductivity": 44}, "ground_state": {"method": "r²SCAN", "program": "dft", "energy_above_hull_meV_per_atom": 0, "magnetic_order": "none"}, "notes_on_the_results": {"notes": ["The conductivity would be 19% higher without four-phonon scattering, and unchanged in the relaxation-time approximation.", "Our own correction for the longest sound waves, which phono3py's mesh samples poorly, gives 9% of the conductivity.", "The grains' walls are taken to scatter every phonon. The conductivity in grains includes 0.56 W/(m K) of tunnelling, which was calculated again with the walls' scattering added to the modes' widths. The values by axis within one grain include tunnelling.", "Tunnelling isn't calculated again for the mean values without four-phonon scattering and with one isotope of each element, but is held at 0.56 W/(m K).", "By the fitted force constants, the lowest optical mode at Γ is 69 cm⁻¹, moving the atoms mostly perpendicular to c, with 90% of its kinetic energy on Sr (81% on Sr1); and the lowest mode of the waves that double the cell, at Z, is 50 cm⁻¹, moving the atoms mostly perpendicular to c, with 46% of its kinetic energy on Sr (35% on Sr2 and 11% on Sr1), 35% on Ba (18% on Ba1 and 15% on Ba3) and 11% on O. A mode can be low because its atoms are heavy, so these shares needn't show which atom is held most loosely.", "At 600 K its phonons are strongly damped. Heat then also shifts their frequencies, which is left out, and can change the value by a third or more.", "A separate calculation of its harmonic spectrum, by frozen waves, found no imaginary mode at its own wavevectors."]}, "run_times": {"this_property": ["Drawing of randomly displaced supercells: 3 s on 4 vCPUs (AMD EPYC).", "r²SCAN single point, 44 runs: from 11 s (108 atoms, 2 k-points) to 89 s (180 atoms, 6 k-points) on 16 vCPUs (AMD EPYC), summing to 18 min.", "r²SCAN DFPT permittivity and Born charges with their ground state (36 atoms, 16 k-points, further k-points of its own for the field's response): 29 s on 16 vCPUs (AMD EPYC).", "phono3py and FourPhonon, phonon Boltzmann transport with three-phonon scattering and randomly sampled four-phonon processes, after a fit of force constants to given forces (36 atoms, 147 three-phonon q-points): 5.0 min on 16 vCPUs (AMD EPYC).", "Together these used 6.3 vCPU-hours."]}}